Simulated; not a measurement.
{"formula": "BaCaPd2", "space_group": "Amm2", "property": "optical response and colour of a metal", "method": {"name": "r²SCAN", "program": "dft", "known_error": "In our tests on 21 metals, its reflectance near 633 nm missed the measured one by 4 percentage points in the median, but by 19 to 28 in copper, TiN and AuAl₂, and in an earlier test by 38 in VN."}, "notes": ["The spectrum is that of independent particles, without local fields or spin–orbit coupling. The free electrons' damping isn't calculated, but taken as 0.1 eV. The transitions between bands are smeared by 0.1 eV, and their lifetimes, which would smooth peaks and dips, are left out.", "A reflectance is a flat surface's at normal incidence, and the colour is that of its mirror reflection in daylight. They and ε are means over polarisations. The film is free-standing and has that mean ε, and the sunlight is AM1.5G. The sphere is far smaller than the wavelength, and a value for a range is a mean over photon energy.", "The lowest plasmon is taken as the first energy at which ε₁ rises through zero with an ε₂ under 2, or under 5 if that zero is sharp. The strongest peak of energy loss can lie far higher."], "values": {"unscreened_plasma_energy_of_free_electrons_eV": 1.72, "least_unscreened_plasma_energy_over_polarisations_eV": 1.26, "polarisation_of_plasmon_and_onset": "along a", "lowest_plasmon_eV": 6.31, "interband_onset_eV": null, "reflectance_percent": {"450 nm": 43, "550 nm": 44, "633 nm": 45, "650 nm": 46}, "permittivity_at_633_nm": {"ε1": -0.38, "ε2": 11}, "interband_ε2": {"0.5 eV": 45, "0.75 eV": 34, "1 eV": 29, "1.25 eV": 22, "1.5 eV": 19, "2 eV": 10, "3 eV": 9.0, "5 eV": 5.0}, "plasmonic_quality_−ε1/ε2_at_633_nm": 0.04, "colour_CIELAB": {"L*": 72, "a*": -1, "b*": 1, "C*": 1}, "sunlight_absorbed_by_an_opaque_piece_percent": 50, "daylight_through_a_10_nm_film_percent": 38, "width_of_hyperbolic_range_eV": 0.0, "absorption_of_a_small_sphere_in_water_um2_per_um3": {"400 to 700 nm": 22, "700 to 1350 nm": 6.9}, "mean_interband_ε2_from_800_to_2500_nm": 29}, "structure": {"cell": {"a": 4.512, "b": 4.174, "c": 11.467}, "sites": [["Ba", "2a", 0, 0, 0], ["Ca", "2b", 0.5, 0, 0.2749], ["Pd", "2a", 0, 0, 0.7232], ["Pd", "2b", 0.5, 0, 0.5813]], "relaxed_in": "r²SCAN", "starting_structure": "a calculated one from the Alexandria database"}, "ground_state": {"method": "r²SCAN", "program": "dft", "energy_above_hull_meV_per_atom": 40, "magnetic_order": "none"}, "notes_on_the_results": {"notes": ["The free electrons' plasma energy is 1.72 eV (2.3 along a, 1.3 along b and 1.4 along c). The plasmon is given for light polarised along a, where the crystal conducts best. That polarisation's ε₁ first rises through zero at 0.31 eV, but with an ε₂ of 98 that is too damped to count as a plasmon. The lowest zero that is sharp, or has little loss, is the plasmon at 6.31 eV. By axis, the lowest plasmons are: 6.31 eV (a zero at 0.31 eV is too damped) along a, none under 8 eV (a zero at 0.11 eV is too damped) along b and none under 8 eV (a zero at 0.14 eV is too damped) along c.", "For light polarised along a, the ε₂ of the transitions between bands is already over 1 at 0.3 eV, the lowest energy that is looked at, so no onset is given. A clear window, in which it stays under 1 just above the plasmon, is looked for only where the plasmon lies under 5 eV.", "At 633 nm, by axis, ε is −6.0 + 12i along a, 1.0 + 9.6i along b and 3.8 + 10i along c. Depending on the polarisation, it reflects 58% along a, 40% along b and 37% along c, a contrast of 20 points by the unrounded values.", "The absorption of a small sphere of it in water has no strong, clear peak between 0.5 and 5 eV, but rises to 94 μm² per μm³ by 5 eV. The sphere's plasmon needs ε₁ near −3.5 and a small ε₂.", "From 0.59 eV to 3.59 eV, ε₁ is negative for one polarisation and positive for another, and that is the widest of several such stretches. But to count as hyperbolic it has to be larger in size than ε₂ in both, and no such range is 0.05 eV wide. Within that stretch it comes nearest at 2.03 eV, where ε is −5.1 + 12i along a, 2.2 + 9.5i along b and 4.5 + 10i along c."]}, "run_times": {"this_property": ["r²SCAN single point with independent-particle optics (4 atoms, 576 k-points, 80 bands, k·p interpolation between the k-points): 68 s on 4 vCPUs (AMD EPYC)."]}}